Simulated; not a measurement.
{"formula": "Rb3NiPu2O9", "space_group": "P-3m1", "property": "relaxed structure and formation energy", "method": {"name": "r²SCAN+U (U = 2.4 eV on Ni)", "program": "dft", "known_error": "On oxides and halides with a U in our tests, it missed measured formation enthalpies by 0.03 eV per atom and volumes by 1% on average."}, "notes": ["A learned potential took the relaxation's first steps, and DFT finished it. No distortion of lower symmetry was looked for, except any that an order of spins or orbitals brings, so the crystal may be unstable against one.", "The values with spin–orbit coupling rest on a further run, with no atom moved and the spins started along c. All the others leave it out. With Pa to Cm we haven't tested the coupling's effect on the formation energy against measurement, and it can differ much between functionals and between programs.", "The hull is built from a list of measured and predicted phases of these elements, in the same method. Most of those were relaxed by a learned potential and then loosely by DFT, which in a few left the potential's cell as it was.", "The energies of the metals with a U, and of O₂, F₂ and Cl₂, each have a shift that is fitted to measured formation enthalpies.", "The density takes Pu's mass number as 244.", "A label such as Rb1 counts that element's sites, in the structure's order.", "The formation energy is relative to bcc Rb, Ni's fitted energy, distorted δ-Pu (not its usual form, antiferromagnetic in r²SCAN, unlike the real metal) and O₂'s fitted energy.", "Our list of phases has no other structure of this formula, so none was compared.", "A partly filled 5f shell has several states in r²SCAN, and a calculation can end in one that is up to 0.1 eV per atom above the lowest, with another gap and another ranking of the magnetic orders.", "The moments on plutonium are the spins alone, without the orbital moment, which opposes the spin and is usually as large or larger. The real moments on plutonium, and their order, may be quite different, or they may vanish.", "Plutonium has no stable isotope, so this crystal is radioactive.", "r²SCAN+U can choose the wrong magnetic order, or give one to a crystal that really has none."], "caution": "Some of these results are doubtful; see the notes after them.", "values": {"formation_energy_eV_per_atom": -2.252, "energy_above_hull_meV_per_atom": 104, "band_gap_eV": 0.08, "gap_is_direct": false, "least_direct_gap_eV": 0.16, "density_g_per_cm3": 7.22, "volume_Å3_per_atom": 14.52, "magnetic_order": "ferromagnetic", "kind_of_order_is_decided_in_this_method": true, "net_moment_μB_per_formula_unit": 5.0, "formation_energy_with_spin_orbit_eV_per_atom": -2.321, "band_gap_with_spin_orbit_eV": 0.0, "dimensions_of_bonding": 3, "is_polar": false, "nearest_neighbours_Å": {"Pu–O": 1.98, "Ni–O": 2.15, "Rb–O": 2.92}, "neighbours": {"Rb1": "12 O (6 at 2.95 and 6 at 2.96 Å) [RbO₁₂ cuboctahedron]", "Rb2": "12 O (3 at 2.92, 6 at 2.95 and 3 at 2.99 Å) [RbO₁₂ cuboctahedron]", "Ni": "6 O at 2.15 Å [NiO₆ octahedron]", "Pu": "6 O (3 at 1.98 and 3 at 2.13 Å) [PuO₆ octahedron]", "O1": "2 Pu at 2.13 Å (180° apart) and 4 Rb (2 at 2.95 and 2 at 2.99 Å)", "O2": "1 Pu at 1.98 Å, 1 Ni at 2.15 Å and 4 Rb (1 at 2.92, 2 at 2.95 and 1 at 2.96 Å)"}, "shortest_distances_of_other_pairs_Å": {"Rb–Pu": 3.5, "Rb–Ni": 3.59}, "lowest_mixture_of_other_formulas": [{"formula": "Rb2PuO4", "space_group": "I4/mmm", "share_of_atoms": 0.467, "formation_energy_eV_per_atom": -2.545, "structure_is_from": "the Materials Project"}, {"formula": "RbPuO4", "space_group": "P2_1/c", "share_of_atoms": 0.4, "formation_energy_eV_per_atom": -2.51, "structure_is_by_analogy": true}, {"formula": "NiO", "space_group": "Fm-3m", "share_of_atoms": 0.133, "formation_energy_eV_per_atom": -1.234, "structure_is_from": "the Materials Project"}], "energy_above_that_mixture_meV_per_atom": 104}, "structure": {"cell": {"a": 5.892, "c": 7.245}, "sites": [["Rb", "1a", 0, 0, 0], ["Rb", "2d", "1/3", "2/3", 0.3396], ["Ni", "1b", 0, 0, 0.5], ["Pu", "2d", "1/3", "2/3", 0.8228], ["O", "3e", 0.5, 0, 0], ["O", "6i", 0.1717, 0.8283, 0.6715]], "relaxed_in": "r²SCAN+U (U = 2.4 eV on Ni)", "before_relaxation": {"source": "a calculated one from the Alexandria database", "space_group": "P-3m1", "cell": {"a": 5.957, "c": 7.322}, "sites": [["Rb", "1a", 0, 0, 0], ["Rb", "2d", "1/3", "2/3", 0.3409], ["Ni", "1b", 0, 0, 0.5], ["Pu", "2d", "1/3", "2/3", 0.826], ["O", "3e", 0.5, 0, 0], ["O", "6i", 0.1727, 0.8273, 0.6736]]}}, "notes_on_the_results": {"notes": ["Through its 6 O, Ni shares corners with 6 Pu. Through its 6 O, Pu shares corners with 3 Ni and 3 Pu (Pu–O–Pu 180°). That count leaves out Rb.", "A distortion to a lower symmetry strains the crystal by up to 0.4% and shifts atoms by up to 0.09 Å, which is averaged out in the structure that is given. Before that averaging, half of Ni has 6 O at 2.09 to 2.24 Å and half has 6 O at 2.06 to 2.23 Å.", "Occupations of the d shells' natural orbitals, out of 1 for each spin, with U = 2.4 eV on Ni: Ni, majority 1.00 × 2, 0.99, 0.98 × 2 and minority 1.00, 0.99 × 2, 0.15, 0.13.", "The electrons with a U may settle in several states, and this is the lowest that a search found in this cell.", "Both edges of the gap belong to the majority spin. Its gap is called direct or indirect in the zone of the magnetic cell, which is 4 times as large as the crystal's primitive cell and folds its bands. r²SCAN puts the filled 5f levels of plutonium too high and the empty ones too low, so the real gap may be much wider than r²SCAN's, as it was by 1.5 to 2 eV in our tests of three dioxides.", "With spin–orbit coupling any gap is at most 0.05 eV."]}, "run_times": {"relaxation_and_ground_state": ["The learned potential PET-OMat, first guess at the structure, which DFT may not use (15 atoms): 7 s on 4 vCPUs (AMD EPYC).", "r²SCAN+U single point, 9 runs (15 atoms): from 14 s (144 k-points, light settings) to 39 s (144 k-points, spin-polarised, light settings) on 4 vCPUs (AMD EPYC), summing to 3.0 min.", "r²SCAN+U single point, 49 runs (spin-polarised): from 9 s (30 atoms, 72 k-points, light settings) to 11 min (60 atoms, 40 k-points, light settings) on 16 vCPUs, summing to 83 min.", "r²SCAN+U single point, 2 runs (60 atoms, spin-polarised): 8.1 min (96 k-points, light settings) and 8.1 min (144 k-points) on 32 vCPUs.", "r²SCAN+U search for the lowest filling of the orbitals, 2 runs (15 atoms, 18 k-points, spin-polarised, light settings): 47 to 81 s each on 4 vCPUs (AMD EPYC).", "r²SCAN+U search for the lowest filling of the orbitals (60 atoms, 5 k-points, spin-polarised, light settings): 53 s on 16 vCPUs (AMD EPYC).", "r²SCAN+U relaxation, 8 runs (spin-polarised): from 75 s (15 atoms, 480 k-points, 2 steps) to 17 min (30 atoms, 288 k-points, 2 steps) on 16 vCPUs, summing to 51 min.", "r²SCAN+U relaxation, 3 runs (60 atoms, spin-polarised): from 24 min (120 k-points, 8 steps) to 2.1 h (54 k-points, 14 steps) on 32 vCPUs, summing to 3.0 h.", "r²SCAN+U relaxation, with its SCF unconverged (60 atoms, 54 k-points, spin-polarised): 12 min on 16 vCPUs (Intel Xeon).", "r²SCAN+U single point with band energies, 3 runs (60 atoms, spin-polarised): from 3.9 min (36 k-points, bands at 18 k-points) to 21 min (120 k-points, bands at 31 k-points) on 16 vCPUs (AMD EPYC), summing to 46 min.", "r²SCAN+U+SOC single point with band energies (60 atoms, 36 k-points, bands at 18 k-points): 38 min on 32 vCPUs (Intel Xeon).", "Together these used 175 vCPU-hours."]}}